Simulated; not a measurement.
{"material": "ZrO2 with Ga on 6.25% of the cation sites and F on 3.12% of the anion sites, stress-free", "wanted": "its permittivity, stiffness and piezoelectric constants", "series": ["Fluorite oxides with 2 Ga on cation sites and 2 F on anion sites, in a cell of 32 formula units, stress-free: the host changes", "ZrO2 with 2 X on cation sites and 2 F on anion sites, in a cell of 32 formula units, stress-free: the element X changes", "ZrO2 with n Ga on cation sites and n F on anion sites, in a cell of 32 formula units, stress-free: the number n changes"], "method": "Plane-wave PAW DFT in our DFT code, at 0 K, in a neutral periodic cell of 32 formula units, Zr30Ga2O62F2, with a smooth cutoff centred at 570 eV (510 in HSE06). Structures were searched with the learned potential PET-MAD, and relaxed on the forces of r²SCAN+rVV10. The cations are in one fixed quasi-random arrangement. Vacancies and guest anions are on the lowest sites that a search of each stress-free phase found. The search for the tetragonal phase leans against forms in which Hf and Zr lose their eighth bond, so such a form can lie lower. The cell's edges are relaxed and its angles held, but for the monoclinic one. Values in r²SCAN, PBEsol, LDA and HSE06 are each relaxed again in that functional, on its own lattice. Gaps are between the last filled and the first empty level on four k-points that include Γ, after a search for lower electronic states. Optical permittivities and Born charges are by perturbation theory, on k-points that our DFT code refines. The ions' harmonic response, the stiffness and the Berry phases are by finite differences on the k-point (¼, ¼, ¼), and in HSE06 on those four points.", "definitions": "Permittivities are relative and at fixed strain, stiffnesses are at fixed field, and piezoelectric constants are the proper ones. All are those of one domain, with no part from moving walls, hopping defects or a change of phase. Axes 1, 2 and 3 are x, y and z, which lie along or near each cell's a, b and c. In the polar phase a is the long axis, and c points along the polarisation as counted from the fluorite structure. The tetragonal phase has a cell like the fluorite's, and its fourfold axis is that of its largest shift, which is usually a. d33f is along c, with the plane across it clamped. A mean is a third of the trace. The effective polar frequency is that at which one vibration with all the Born charges' strength would give the ions' part of the permittivity. The shifts are means along axis 3, for a field or a strain along it, and linearity is tested only there. Coordinations are Hoppe's effective ones.", "known_errors": ["Mean errors of r²SCAN+rVV10 against measurements at room temperature, with marks that were set beforehand: monoclinic and polar fluorites' static permittivity, 17% on 4 values (mark 25%); bulk yttria-stabilised zirconia's static permittivity, 21% on 4 values (mark 20%) and 44% on 1 change with doping, which misses; doped tetragonal and cubic films' static permittivity, 41% on 6 values (mark 25%), which misses; yttria-stabilised zirconia's optical permittivity, 9% on 1 value (mark 10%).", "For HfO2 and its alloys alone, the sizes were off by these amounts: static permittivity −31 to +145% (8 values).", "For ZrO2 and its alloys alone, the sizes were off by these amounts: static permittivity −11 to +27% (6 values); optical permittivity +9% (1 value).", "Laboratories differ by up to about half on these permittivities. Stiffnesses, piezoelectric constants, strained films and uncompensated vacancies weren't checked against measurements.", "Against denser k-meshes, in one or two doped cells, the semilocal permittivities, stiffnesses and e33 moved by 0.2% at most, and the shears' e by under 2%, but the one k-point splits tetragonal HfO2's two equal principal values by up to 6%.", "In 16 polar cells VASP, along our DFT code's patterns of shifts, differed on average by 2.9% in the ions' part of ε33, 3.7% in e33 and 0.6% in C33.", "In 3 doped hafnias, the standard deviation between two or three quasi-random arrangements was 0 to 2% in the monoclinic phase's mean static permittivity, 1 to 5% in the polar one's, 18 to 39% in the tetragonal one's and 7 to 43% in e33.", "In 5 doped zirconias, the standard deviation between two or three quasi-random arrangements was 0 to 1% in the monoclinic phase's mean static permittivity, 1 to 10% in the polar one's, 2 to 7% in the tetragonal one's and 3 to 32% in e33."], "doubts": ["Some of these results are doubtful; see the notes after them."], "phases": {"polar orthorhombic (Pca2₁)": {"mean_static_permittivity": {"r²SCAN+rVV10": 25.0, "r²SCAN": 25.8, "PBEsol": 26.4, "LDA": 24.8, "HSE06": 24.7}, "static_permittivity_11_22_33": {"r²SCAN+rVV10": [21.1, 26.3, 27.7], "r²SCAN": [21.3, 27.6, 28.4], "PBEsol": [22.5, 28.1, 28.6], "LDA": [21.5, 26.1, 26.9], "HSE06": [20.5, 26.5, 27.2]}, "mean_optical_permittivity": {"r²SCAN+rVV10": 4.93, "r²SCAN": 4.91, "PBEsol": 5.38, "LDA": 5.37, "HSE06": 4.57}, "e33_C_per_m2": {"r²SCAN+rVV10": -1.69, "r²SCAN": -1.52, "PBEsol": -1.6, "LDA": -1.81, "HSE06": -1.45}, "e31_C_per_m2": {"r²SCAN+rVV10": -2.09, "r²SCAN": -2.31, "PBEsol": -1.98, "LDA": -1.59, "HSE06": -2.38}, "e32_C_per_m2": {"r²SCAN+rVV10": -1.95, "r²SCAN": -1.9, "PBEsol": -1.84, "LDA": -1.78, "HSE06": -1.79}, "e15_C_per_m2": {"r²SCAN+rVV10": -0.43, "r²SCAN": -0.47, "PBEsol": -0.43, "LDA": -0.38, "HSE06": -0.49}, "e24_C_per_m2": {"r²SCAN+rVV10": 0.81, "r²SCAN": 0.82, "PBEsol": 0.83, "LDA": 0.83, "HSE06": 0.72}, "d33_pm_per_V": {"r²SCAN+rVV10": -2.3, "r²SCAN": -1.6, "PBEsol": -2.2, "LDA": -3.1, "HSE06": -1.5}, "d31_pm_per_V": {"r²SCAN+rVV10": -4.6, "r²SCAN": -6.1, "PBEsol": -4.4, "LDA": -2.3, "HSE06": -6.8}, "d32_pm_per_V": {"r²SCAN+rVV10": -3.0, "r²SCAN": -2.7, "PBEsol": -2.8, "LDA": -2.7, "HSE06": -2.2}, "d15_pm_per_V": {"r²SCAN+rVV10": -5.9, "r²SCAN": -7.2, "PBEsol": -6.3, "LDA": -4.9, "HSE06": -7.8}, "d24_pm_per_V": {"r²SCAN+rVV10": 10.5, "r²SCAN": 10.8, "PBEsol": 11.6, "LDA": 11.0, "HSE06": 8.9}, "d33f_pm_per_V": {"r²SCAN+rVV10": -4.45, "r²SCAN": -3.99, "PBEsol": -4.37, "LDA": -4.77, "HSE06": -3.68}, "C11_C22_C33_GPa": {"r²SCAN+rVV10": [328, 371, 380], "r²SCAN": [302, 370, 382], "PBEsol": [320, 360, 367], "LDA": [360, 380, 381], "HSE06": [295, 384, 394]}, "C23_C13_C12_GPa": {"r²SCAN+rVV10": [126, 99, 121], "r²SCAN": [126, 91, 111], "PBEsol": [124, 100, 122], "LDA": [132, 117, 143], "HSE06": [129, 87, 108]}, "C44_C55_C66_GPa": {"r²SCAN+rVV10": [78, 72, 109], "r²SCAN": [77, 65, 102], "PBEsol": [73, 68, 104], "LDA": [76, 76, 115], "HSE06": [81, 63, 102]}, "Hill_bulk_and_shear_moduli_GPa": {"r²SCAN+rVV10": [196, 98], "r²SCAN": [188, 94], "PBEsol": [193, 93], "LDA": [212, 99], "HSE06": [189, 95]}, "gap_eV": {"r²SCAN+rVV10": 4.45, "r²SCAN": 4.46, "PBEsol": 3.91, "LDA": 3.91, "HSE06": 5.65}, "lattice_constants_A": {"r²SCAN+rVV10": [5.282, 5.051, 5.074], "r²SCAN": [5.302, 5.063, 5.087], "PBEsol": [5.267, 5.043, 5.063], "LDA": [5.218, 5.007, 5.024], "HSE06": [5.287, 5.048, 5.074]}, "what_explains_them_in_r²SCAN+rVV10": {"volume_per_cation_site_A3": 33.84, "density_g_per_cm3": 5.989, "by_element": {"Ga": {"coordination": 4.6, "bond_A": 1.957, "bader_charge_e": 2.01, "mean_born_charge_e": 3.53, "shift_against_O_pm_per_MV_per_cm": 0.89, "shift_against_O_pm_per_percent_of_strain": -1.48}, "Zr": {"coordination": 6.6, "bond_A": 2.14, "bader_charge_e": 2.69, "mean_born_charge_e": 5.34, "shift_against_O_pm_per_MV_per_cm": 0.94, "shift_against_O_pm_per_percent_of_strain": -1.16}, "O": {"coordination": 3.3, "bond_A": 2.128, "bader_charge_e": -1.34, "mean_born_charge_e": -2.65}, "F": {"coordination": 2.7, "bond_A": 2.182, "bader_charge_e": -0.8, "mean_born_charge_e": -1.58, "shift_against_O_pm_per_MV_per_cm": -0.81, "shift_against_O_pm_per_percent_of_strain": 1.84}}, "largest_shear_stress_that_the_held_shape_leaves_GPa": 0.6, "anions'_mean_polar_shift_A": 0.253, "vacancies'_and_guest_anions'_sites": [{"what": "F", "bonded_sites": ["Ga", "Zr", "Zr"], "nearest_dopant_A": 2.1}, {"what": "F", "bonded_sites": ["Ga", "Zr", "Zr"], "nearest_dopant_A": 2.1}], "effective_polar_frequency_per_cm": 299, "ions'_part_of_the_permittivity_33": {"linear": 22.7, "between fields of ±1 MV/cm": 22.8}, "with_the_ions_clamped": {"e33_C_per_m2": 0.61, "C33_GPa": 428}, "ions'_part_of_e33_C_per_m2": {"linear": -2.3, "between strains of ±0.5%": -2.3}}}, "tetragonal (P4₂/nmc)": {"mean_static_permittivity": {"r²SCAN+rVV10": 40.5, "r²SCAN": 44.6, "PBEsol": 42.4, "LDA": 36.2, "HSE06": 36.0}, "static_permittivity's_principal_values": {"r²SCAN+rVV10": [17.8, 42.7, 61.1], "r²SCAN": [17.5, 36.0, 80.2], "PBEsol": [19.0, 43.5, 64.6], "LDA": [20.0, 41.8, 46.9], "HSE06": [17.3, 25.2, 65.5]}, "mean_optical_permittivity": {"r²SCAN+rVV10": 4.95, "r²SCAN": 4.89, "PBEsol": 5.4, "LDA": 5.43, "HSE06": 4.54}, "Hill_bulk_and_shear_moduli_GPa": {"r²SCAN+rVV10": [158, 62]}, "gap_eV": {"r²SCAN+rVV10": 4.66, "r²SCAN": 4.7, "PBEsol": 4.1, "LDA": 4.06, "HSE06": 5.84}, "lattice_constants_A": {"r²SCAN+rVV10": [5.22, 5.076, 5.077], "r²SCAN": [5.254, 5.091, 5.093], "PBEsol": [5.2, 5.066, 5.067], "LDA": [5.119, 5.024, 5.028], "HSE06": [5.251, 5.085, 5.088]}, "share_of_Hf_and_Zr_with_eight_bonds_of_those_that_vacancies_allow": {"r²SCAN+rVV10": 0.87, "r²SCAN": 0.87, "PBEsol": 0.87, "LDA": 1.0, "HSE06": 0.53}, "what_explains_them_in_r²SCAN+rVV10": {"volume_per_cation_site_A3": 33.63, "density_g_per_cm3": 6.027, "by_element": {"Ga": {"coordination": 4.0, "bond_A": 1.888, "bader_charge_e": 2.0, "mean_born_charge_e": 3.38, "shift_against_O_pm_per_MV_per_cm": 1.07}, "Zr": {"coordination": 6.5, "bond_A": 2.142, "bader_charge_e": 2.7, "mean_born_charge_e": 5.36, "shift_against_O_pm_per_MV_per_cm": 2.02}, "O": {"coordination": 3.1, "bond_A": 2.122, "bader_charge_e": -1.34, "mean_born_charge_e": -2.65}, "F": {"coordination": 3.1, "bond_A": 2.232, "bader_charge_e": -0.81, "mean_born_charge_e": -1.63, "shift_against_O_pm_per_MV_per_cm": -0.14}}, "largest_shear_stress_that_the_held_shape_leaves_GPa": 1.3, "anions'_mean_tetragonal_shift_along_a_b_c_A": [0.3, 0.0, 0.05], "vacancies'_and_guest_anions'_sites": [{"what": "F", "bonded_sites": ["Ga", "Zr", "Zr", "Zr"], "nearest_dopant_A": 2.4}, {"what": "F", "bonded_sites": ["Ga", "Zr", "Zr", "Zr"], "nearest_dopant_A": 2.4}], "effective_polar_frequency_per_cm": 225, "ions'_part_of_the_permittivity_33": {"linear": 47.5, "between fields of ±1 MV/cm": 47.5}}}, "monoclinic (P2₁/c)": {"mean_static_permittivity": {"r²SCAN+rVV10": 19.1, "r²SCAN": 19.5, "PBEsol": 20.0, "LDA": 19.0, "HSE06": 18.8}, "static_permittivity's_principal_values": {"r²SCAN+rVV10": [15.9, 20.3, 21.1], "r²SCAN": [16.3, 20.7, 21.5], "PBEsol": [16.7, 21.3, 22.2], "LDA": [15.8, 20.1, 21.0], "HSE06": [16.0, 19.9, 20.6]}, "mean_optical_permittivity": {"r²SCAN+rVV10": 4.76, "r²SCAN": 4.74, "PBEsol": 5.18, "LDA": 5.17, "HSE06": 4.42}, "Hill_bulk_and_shear_moduli_GPa": {"r²SCAN+rVV10": [197, 83]}, "gap_eV": {"r²SCAN+rVV10": 4.15, "r²SCAN": 4.2, "PBEsol": 3.57, "LDA": 3.56, "HSE06": 5.34}, "lattice_constants_A": {"r²SCAN+rVV10": [5.335, 5.136, 5.18], "r²SCAN": [5.356, 5.152, 5.184], "PBEsol": [5.314, 5.126, 5.182], "LDA": [5.264, 5.086, 5.148], "HSE06": [5.341, 5.145, 5.165]}, "what_explains_them_in_r²SCAN+rVV10": {"angles_deg": [90.0, 90.0, 99.0], "volume_per_cation_site_A3": 35.04, "density_g_per_cm3": 5.784, "by_element": {"Ga": {"coordination": 5.6, "bond_A": 1.998, "bader_charge_e": 2.03, "mean_born_charge_e": 3.57, "shift_against_O_pm_per_MV_per_cm": 0.79}, "Zr": {"coordination": 6.6, "bond_A": 2.136, "bader_charge_e": 2.68, "mean_born_charge_e": 5.26, "shift_against_O_pm_per_MV_per_cm": 0.57}, "O": {"coordination": 3.4, "bond_A": 2.127, "bader_charge_e": -1.34, "mean_born_charge_e": -2.61}, "F": {"coordination": 3.0, "bond_A": 2.233, "bader_charge_e": -0.8, "mean_born_charge_e": -1.53, "shift_against_O_pm_per_MV_per_cm": -0.28}}, "vacancies'_and_guest_anions'_sites": [{"what": "F", "bonded_sites": ["Ga", "Zr", "Zr"], "nearest_dopant_A": 2.0}, {"what": "F", "bonded_sites": ["Ga", "Zr", "Zr"], "nearest_dopant_A": 2.0}], "effective_polar_frequency_per_cm": 348, "ions'_part_of_the_permittivity_33": {"linear": 15.4, "between fields of ±1 MV/cm": 15.4}}}}, "changes": {"from": "ZrO2, stress-free", "the polar phase's mean static permittivity": {"r²SCAN+rVV10": 0.0, "r²SCAN": 0.0, "PBEsol": 0.0, "LDA": 0.3, "HSE06": -0.1, "methods_agree_on_the_sign": "too close to tell"}, "the polar phase's e33, in C/m²": {"r²SCAN+rVV10": -0.03, "r²SCAN": -0.04, "PBEsol": -0.04, "LDA": -0.03, "HSE06": -0.04, "methods_agree_on_the_sign": "yes"}, "the polar phase's d33 with its plane clamped, in pm/V": {"r²SCAN+rVV10": -0.02, "r²SCAN": -0.09, "PBEsol": -0.08, "LDA": -0.01, "HSE06": -0.12, "methods_agree_on_the_sign": "too close to tell"}, "the tetragonal phase's mean static permittivity": {"r²SCAN+rVV10": -8.2, "r²SCAN": -12.2, "PBEsol": -9.1, "LDA": -4.0, "HSE06": -16.3, "methods_agree_on_the_sign": "yes"}, "the monoclinic phase's mean static permittivity": {"r²SCAN+rVV10": -0.7, "r²SCAN": -0.6, "PBEsol": -0.6, "LDA": -0.5, "HSE06": -0.4, "methods_agree_on_the_sign": "yes"}}, "r²SCAN+rVV10_structure_of_the_polar_phase": {"cell_A": [[10.564, 0.0, 0.0], [0.0, 10.102, 0.0], [0.0, 0.0, 10.148]], "fractional_positions": {"Ga": "0.9920 0.9963 0.9909; 0.7572 0.4967 0.7344", "Zr": "0.9858 0.9931 0.4979; 0.0202 0.7729 0.7507; 0.0160 0.7616 0.2438; 0.9834 0.4876 0.0055; 0.9866 0.4927 0.5003; 0.0081 0.2569 0.7484; 0.0152 0.2529 0.2494; 0.7656 0.9915 0.7519; 0.7646 0.9881 0.2540; 0.7379 0.7548 0.9938; 0.7371 0.7553 0.5026; 0.7667 0.4915 0.2531; 0.7274 0.2736 0.9897; 0.7367 0.2604 0.5045; 0.4893 0.9916 0.0019; 0.4864 0.9906 0.5020; 0.5167 0.7529 0.7505; 0.5176 0.7551 0.2506; 0.4795 0.4913 0.0039; 0.4855 0.4909 0.5025; 0.5099 0.2575 0.7502; 0.5172 0.2567 0.2526; 0.2674 0.9931 0.7548; 0.2675 0.9896 0.2513; 0.2384 0.7573 0.0020; 0.2346 0.7568 0.5010; 0.2603 0.4933 0.7509; 0.2640 0.4886 0.2534; 0.2302 0.2513 0.9998; 0.2348 0.2572 0.5023", "O": "0.8648 0.8511 0.8666; 0.8882 0.8594 0.6206; 0.8643 0.8529 0.3702; 0.9004 0.8821 0.1152; 0.8200 0.5913 0.5812; 0.9334 0.5924 0.3241; 0.8225 0.5978 0.0788; 0.8460 0.3850 0.8648; 0.8878 0.3543 0.6190; 0.8657 0.3557 0.3719; 0.8825 0.3521 0.1194; 0.9258 0.0984 0.8412; 0.8203 0.0939 0.5788; 0.9297 0.0911 0.3248; 0.6157 0.8882 0.8736; 0.6377 0.8924 0.6246; 0.6167 0.8926 0.3743; 0.6448 0.8905 0.1228; 0.6853 0.6457 0.8199; 0.5675 0.6596 0.5701; 0.6832 0.6559 0.3255; 0.5681 0.6584 0.0707; 0.5946 0.3808 0.8835; 0.6373 0.3965 0.6343; 0.6165 0.3920 0.3793; 0.6341 0.3977 0.1271; 0.6792 0.1554 0.8250; 0.5688 0.1602 0.5725; 0.6845 0.1566 0.3251; 0.5703 0.1575 0.0762; 0.3658 0.8561 0.8764; 0.3866 0.8561 0.6271; 0.3662 0.8544 0.3763; 0.3951 0.8582 0.1260; 0.4283 0.5913 0.8240; 0.3182 0.5911 0.5728; 0.4332 0.5886 0.3219; 0.3150 0.5902 0.0770; 0.3518 0.3588 0.8760; 0.3839 0.3577 0.6263; 0.3655 0.3552 0.3776; 0.3833 0.3528 0.1271; 0.4316 0.0914 0.8261; 0.3199 0.0914 0.5750; 0.4343 0.0905 0.3241; 0.3183 0.0886 0.0713; 0.1135 0.9018 0.8845; 0.1365 0.8949 0.6292; 0.1144 0.8919 0.3777; 0.1516 0.8776 0.1346; 0.1791 0.6626 0.8226; 0.0685 0.6583 0.5787; 0.1809 0.6550 0.3263; 0.0669 0.6546 0.0706; 0.1023 0.3926 0.8733; 0.1348 0.3927 0.6246; 0.1150 0.3897 0.3746; 0.1319 0.3881 0.1241; 0.1802 0.1605 0.8189; 0.0680 0.1564 0.5748; 0.1816 0.1557 0.3245; 0.0641 0.1452 0.0745", "F": "0.9388 0.6021 0.8280; 0.8085 0.1049 0.0790"}}, "notes_on_the_results": {"doubts": ["In HSE06 the tetragonal cell has distorted with the cell's own period, and only 53% of the Hf and Zr that could have eight bonds keep them. That can halve its permittivity. The other methods are in a less distorted form."]}, "run_times": ["one phase's search with PET-MAD, and its r²SCAN+rVV10 relaxations in our DFT code, 6 runs (96 atoms): 647 to 2,277 s each on 8 vCPUs (AMD EPYC).", "r²SCAN+rVV10 relaxations and responses to fields and strains, for 3 phases, in our DFT code (96 atoms): 1,608 s on 16 vCPUs (AMD EPYC).", "the phases relaxed again in r²SCAN, in our DFT code, with steps from PET-MAD (96 atoms): 143 s on 8 vCPUs (AMD EPYC).", "r²SCAN relaxations and responses to fields and strains, for 3 phases, in our DFT code (96 atoms): 996 s on 16 vCPUs (AMD EPYC).", "the phases relaxed again in PBEsol, in our DFT code, with steps from PET-MAD (96 atoms): 67 s on 8 vCPUs (AMD EPYC).", "PBEsol relaxations and responses to fields and strains, for 3 phases, in our DFT code (96 atoms): 1,206 s on 16 vCPUs (Intel Xeon).", "the phases relaxed again in LDA, in our DFT code, with steps from PET-MAD (96 atoms): 145 s on 8 vCPUs (AMD EPYC).", "LDA relaxations and responses to fields and strains, for 3 phases, in our DFT code (96 atoms): 856 s on 16 vCPUs (AMD EPYC).", "HSE06 relaxations and responses to fields and strains, for 3 phases, in our DFT code (96 atoms): 356 s on one H200."]}